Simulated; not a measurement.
{"formula": "C12H14O16Zn3", "space_group": "P-1", "property": "refractive index and optical absorption", "method": {"name": "r²SCAN+rVV10 by independent particles, moved to HSE06's gap, without excitons, local fields, phonons or spin–orbit coupling", "program": "dft", "known_error": "In our tests on 54 crystals with direct gaps over 1.2 eV, it missed the refractive index measured below the gap by 3% on average, while Abbe numbers were about a quarter too high, and absorption near the edge was often only half the measured."}, "notes": ["Local fields would lower the index and the absorption most for light polarised perpendicular to its layers. In our tests on four layered semiconductors, that index less the one within the layers was 0.2 to 0.6 too high, so a large birefringence may be half the real one, and a small one many times too small or of the wrong sign.", "The onsets share the error of HSE06's gap. In our tests on 19 crystals other than halides to which it gave over 6 eV, HSE06 missed the measured gap, mostly an edge of absorption, by 0.65 eV on average, and was usually too narrow.", "Coordinates of k are in the reciprocal axes of the conventional cell.", "The remaining notes are on the crystal's structure and ground state.", "The gap in r²SCAN+rVV10 is typically 20 to 30% too narrow, by our tests."], "values": {"refractive_index_at_long_wavelengths": 1.62, "electronic_permittivity": 2.62, "refractive_index_at_589_nm": 1.63, "refractive_index_at_589_nm_by_polarisation": {"at 39° from a": 1.55, "at 41° from c": 1.64, "at 40° from b": 1.71}, "birefringence_at_long_wavelengths": 0.154, "birefringence_at_589_nm": 0.162, "abbe_number": 63, "onset_of_direct_absorption_at_1_per_μm_eV": 6.6, "onset_above_band_gap_eV": 0.08, "onset_of_direct_absorption_at_10_per_μm_eV": 7.48, "direct_absorption_at_589_nm_per_μm": 0, "efficiency_of_an_ideal_solar_cell_0.5_μm_thick_by_direct_absorption_percent": 0.0}, "structure": {"cell": {"a": 6.369, "b": 6.989, "c": 9.673, "alpha": 84.36, "beta": 77.54, "gamma": 79.83}, "sites": [["Zn", "1a", 0, 0, 0], ["Zn", "2i", 0.4464, 0.7684, 0.3392], ["H", "2i", 0.0639, 0.4574, 0.7357], ["H", "2i", 0.1169, 0.408, 0.3618], ["H", "2i", 0.2093, 0.5092, 0.056], ["H", "2i", 0.2124, 0.7672, 0.8141], ["H", "2i", 0.2748, 0.0504, 0.6134], ["H", "2i", 0.3338, 0.1841, 0.4793], ["H", "2i", 0.4071, 0.3389, 0.1186], ["C", "2i", 0.0076, 0.6058, 0.6964], ["C", "2i", 0.0832, 0.2657, 0.1785], ["C", "2i", 0.1734, 0.0573, 0.2294], ["C", "2i", 0.1972, 0.6792, 0.5956], ["C", "2i", 0.2617, 0.353, 0.073], ["C", "2i", 0.3304, 0.2684, 0.9289], ["O", "2i", 0.0898, 0.7441, 0.8939], ["O", "2i", 0.133, 0.9148, 0.177], ["O", "2i", 0.2516, 0.6178, 0.4719], ["O", "2i", 0.2839, 0.1089, 0.9049], ["O", "2i", 0.2951, 0.7971, 0.6381], ["O", "2i", 0.2917, 0.0408, 0.3215], ["O", "2i", 0.3022, 0.1833, 0.5825], ["O", "2i", 0.4416, 0.3691, 0.8333]], "relaxed_in": "r²SCAN+rVV10", "starting_structure": "a measured one from the Crystallography Open Database"}, "ground_state": {"method": "r²SCAN+rVV10", "program": "dft", "energy_above_hull_meV_per_atom": 123, "magnetic_order": "none"}, "notes_on_the_results": {"notes": ["Every transition is moved up by 1.46 eV, which makes the least direct gap 6.55 eV, as in HSE06. The band gap in HSE06 is 6.52 eV, and without phonons nothing is absorbed between the two.", "The transition across r²SCAN+rVV10's least direct gap, at a point near k = (0.14, −0.08, 0.19), is weak: its Kane energy 2|p|²/m is 0.03 eV, as a mean over polarisations. The first transition at that point whose mean Kane energy is 1 eV or more lies 1.51 eV higher.", "Some polarisation reaches 1 per μm at 6.57 eV, and at 7.07 eV all of them do, a spread of 0.51 eV. The first polarisation lies at 35° from a and the last at 51° from a, 86° apart. In between, the strongest absorption falls back to 2.0 per μm, at 7.05 eV.", "Up to 14 eV, the mean ε₂, smoothed, has peaks of 3.4 at 8.3 eV and 2.4 at 10.1 eV.", "The remaining notes are on the crystal's structure and ground state.", "Its volume ends 6% smaller than in the measured structure from which it began. The calculation leaves out thermal and zero-point expansion."]}, "run_times": {"this_property": ["HSE06 single point with band energies (45 atoms, 18 k-points, bands at 11 k-points): 54 s on 16 vCPUs (AMD EPYC).", "r²SCAN+rVV10 single point with independent-particle optics, 2 runs (45 atoms, 48 k-points): 44 s (1 k-point for the optics, 72 empty bands) and 7.2 min (104 empty bands) on 16 vCPUs (AMD EPYC).", "Together these used 2.4 vCPU-hours."]}}